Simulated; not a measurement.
{"formula": "InSiTe3", "space_group": "P-31m", "property": "point defect", "of": {"defect": "Si vacancy"}, "method": {"name": "r²SCAN+rVV10 supercell at one k-point, searched from several starting structures in PBEsol, corrected for its size, and set against HSE06's band edges", "program": "VASP 6.6.1, with our DFT code for the band edges and the permittivity, and pydefect 0.10.1 for the correction", "known_error": "This sort of defect wasn't checked systematically, but donors' levels deeper than 0.1 eV were 0.4 eV from measured ones on average, and anion vacancies' 0.6 eV; formation energies were 0.5 eV off for Schottky and Frenkel pairs, nearly all in halides, and a like calculation of neutral oxygen vacancies was 0.8 eV off."}, "notes": ["Charges from +2 to −2 were calculated, in a supercell of 50 atoms whose images lie 10.1 Å apart. There, at one mean-value k-point, away from Γ, VASP relaxed 18 defect structures with PBEsol, and then, with r²SCAN+rVV10, the best at each charge that the defect held. A relaxation stops, often at its first step in the second functional, once it is predicted to gain under 4 meV more in the first or 8 meV in the second, and that gain is counted. One that runs out of steps may have up to 50 meV left. The size correction (after Kumagai and Oba) uses a static permittivity of 9 to 21 by axis.", "Two or more of the vacancy's holes can bond the anions around it in many ways, and the search began from few of those. In our tests on cations' vacancies a wider one lowered some states by over 1 eV, and changed the stable charges of 25 of 38, mostly by adding a positive one low in the gap. So at the charges that hold that many holes the energy may be too high, and a stable charge or a level may be missing or wrong.", "The remaining notes are on the crystal's structure and ground state.", "Without spin–orbit coupling, a narrow gap in r²SCAN+rVV10 of a compound of Sb, Te, Hg or Tl can be too wide as well as too narrow.", "With spin–orbit coupling a gap in r²SCAN+rVV10 is usually too narrow, so it needn't be nearer the real one than the gap without."], "caution": "Some of these results are doubtful; see the notes after them.", "values": {"host_band_gap_eV": 0.95, "stable_charges": [2, 0, -2], "further_charges_may_be_stable": true, "transition_levels": [{"charges": "+2/0", "above_valence_band_eV": 0.67, "below_conduction_band_eV": 0.28}, {"charges": "0/-2", "above_valence_band_eV": 0.68, "below_conduction_band_eV": 0.27}], "formation_energy_with_fermi_level_at_valence_band_top_eV": {"+2": 0.2, "+1": 0.9, "0": 1.54, "-1": 2.42, "-2": 2.91}, "formation_energy_with_fermi_level_in_mid_gap_eV": 1.15, "growth_for_these_energies": {"favours_the_defect": "most", "chemical_potentials_from_elements_at_0_K_eV": {"Si": -0.43}, "in_equilibrium_with": ["elemental Te", "solid In₂Te₅ from the Materials Project"]}, "opposite_growth": {"chemical_potentials_from_elements_at_0_K_eV": {"Si": 0.0}, "in_equilibrium_with": ["elemental Si"], "adds_to_formation_energy_eV": 0.43}, "capture_of_a_carrier": {"charge_before": -2, "captures": "hole", "zero_phonon_line_eV": 0.48, "relaxation_energy_eV": 0.07, "mean_phonon_energy_meV": null, "huang_rhys_factor": null, "classical_barrier_to_nonradiative_capture_eV": null, "emission_peak_if_radiative_eV": 0.42, "emission_width_at_300_K_eV": 0.14}}, "structure": {"cell": {"a": 7.076, "c": 7.212}, "sites": [["In", "2c", "1/3", "2/3", 0], ["Si", "2e", 0, 0, 0.1602], ["Te", "6k", 0.3389, 0, 0.2627]], "relaxed_in": "r²SCAN+rVV10", "starting_structure": "a calculated one from the Materials Project"}, "ground_state": {"method": "r²SCAN+rVV10", "program": "our DFT code", "energy_above_hull_meV_per_atom": 0, "magnetic_order": "none"}, "notes_on_the_results": {"notes": ["Aligned by the mean electrostatic potential, HSE06's valence-band top lies 0.20 eV below r²SCAN+rVV10's, and its conduction-band bottom 0.11 eV above r²SCAN+rVV10's, whose gap is 0.64 eV with the supercell's settings. These values leave out spin–orbit coupling, which narrows the ground state's gap by 0.10 eV. Unless it is said below, a deep level stays put while those edges move, so its depth changes by that edge's shift.", "The level (+2/0) takes more than one electron at once, but there the charge +1 lies 0.03 eV higher, so near that a negative U isn't shown. The level (0/−2) takes more than one electron at once (negative U), and there the charge −1 lies 0.20 eV higher.", "At a charge of 0, one Te atom nearby moves 1.6 Å towards the site, and then has 1 Si at 2.61 Å and 1 Te at 2.77 Å. At a charge of +2, one Te atom nearby moves 2.1 Å, into the empty site, and then has 1 Si at 2.60 Å and 2 Te at 2.78 Å. At a charge of −2, one Si atom nearby moves 1.1 Å, to lie between two empty sites, and then has 6 Te at 2.77 Å.", "At a charge of −2 the defect can capture a hole from the valence-band top, which frees 0.48 eV. The atoms then move, by 15.9 amu^½ Å in mass-weighted distance, and give 0.07 eV to phonons, so the emission peaks at 0.42 eV. Of that relaxation, 0.06 eV is the correction for the cell's size, mostly for the ions' polarisation beyond it. The motion and its forces are only those within the cell. They relax too little within the cell for the phonons' energy to be told from noise, but by a classical estimate the band is 0.14 eV wide at half its height at 300 K. The two states' parabolas cross 0.66 eV up, which is the classical barrier to capture without light. Any error in HSE06's gap passes into these energies. This capture is at the level (−1/−2), 0.48 eV above the valence-band top and 0.47 eV below the conduction-band bottom. That isn't among the levels above, since the state at a charge of −1 misses being stable by 0.20 eV where it comes nearest. In that state, with one unpaired electron and 47% of the atoms' spin on one Te, one Te atom nearby moves 1.2 Å towards the site, and then has 1 Si at 2.59 Å and 1 In at 3.02 Å. With so little relaxation the barrier can't be told from noise either. In our tests in GaN, this method's emission peaks were 0.15 to 0.9 eV too low.", "That near the conduction-band bottom, and at so high a charge, (0/−2) may not lie in the gap at all, given the error of the correction for the cell's size.", "At a charge of +2 it has in effect become Te on Si's site beside a vacancy of Te. No barrier to that change was calculated, so a plain vacancy may persist, with other levels. Only the nearest neighbours are listed, so longer bonds may be left out."]}, "run_times": {"this_property": ["Our DFT code, r²SCAN single point, 2 runs (10 atoms): 5 s (4×4×4 k-mesh) and 7 s (150 k-points) on 4 vCPUs (AMD EPYC).", "Our DFT code, r²SCAN single point with band energies (10 atoms, 81 k-points, bands at 66 k-points): 5 s on 16 vCPUs (AMD EPYC).", "Our DFT code, r²SCAN single point with band energies, 4 runs (10 atoms): from 6 s (4×4×4 k-mesh, bands at 4 k-points) to 8 s (81 k-points, bands at 33 k-points) on 4 vCPUs (AMD EPYC), summing to 29 s.", "Our DFT code, HSE06 single point with band energies (10 atoms, 4×4×4 k-mesh, bands at 3 k-points): 86 s on 16 vCPUs (AMD EPYC).", "Our DFT code, r²SCAN DFPT Γ-point phonons, permittivity and Born charges with their ground state (10 atoms, 81 k-points, 192-point k-mesh for the density and further k-points of its own for the field's response): 76 s on 16 vCPUs (AMD EPYC).", "pydefect, finite-size charge corrections, 20 runs: 2 to 3 s each on 4 vCPUs (AMD EPYC), summing to 56 s.", "Its runs, timed or not, include those on the perfect crystal, and any on an element, but not those behind its hull of competing phases."]}}